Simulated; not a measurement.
{"formula": "AgHgVO4", "space_group": "C2", "property": "Raman spectrum", "method": {"name": "harmonic modes at Γ, from force constants, Born charges and Raman tensors by perturbation theory in r²SCAN, with Placzek's formula for a powder's areas at 532 nm and 300 K, off resonance", "program": "The DFT code, with our own scripts for the modes, their symmetries and their areas", "known_error": "In our tests on 40 insulators, half of 110 measured Raman lines were met within 1.4%, and nine in ten within 7%; the line of largest area was the one that is measured strongest in 8 of 10 crystals (whose spectra we took from memory), and no efficiency was set against a measured one."}, "notes": ["Strongest means of largest area. Widths aren't calculated, and a narrow line may stand taller.", "A mode whose frequency is imaginary or zero has no Raman strength.", "Only a few kinds of bond are examined in naming a mode's motion, so it may also stretch others.", "A negative frequency is an imaginary one.", "Stability away from Γ wasn't calculated.", "The values leave out spin–orbit coupling.", "The remaining notes are on the crystal's structure and ground state.", "A real form can lie above another if it is made at high pressure or temperature. DFT can also misrank two forms, as r²SCAN puts rutile above anatase, and hcp Co above bcc.", "r²SCAN puts Cu's and Ag's filled d levels too high, so such a compound's gap is typically 0.8 to 1.5 eV too narrow, and can close."], "caution": "Some of these results are doubtful; see the notes after them.", "structure": {"cell": {"a": 10.321, "b": 5.438, "c": 7.158, "beta": 98.43}, "sites": [["Ag", "4c", 0.1331, 0, 0.2173], ["Hg", "2a", 0, 0.5253, 0], ["Hg", "2b", 0, 0.4858, 0.5], ["V", "4c", 0.187, 0.9894, 0.7283], ["O", "4c", 0.1355, 0.1364, 0.5239], ["O", "4c", 0.117, 0.1157, 0.9029], ["O", "4c", 0.1379, 0.5419, 0.2328], ["O", "4c", 0.1434, 0.6827, 0.7146]], "relaxed_in": "r²SCAN", "starting_structure": "a measured one from the Crystallography Open Database"}, "values": {"lines_allowed_by_symmetry": 39, "strongest_line_cm-1": 853, "strongest_line_percent_of_area": 13, "strongest_line_efficiency_1e-9_per_cm_per_sr": 490, "total_efficiency_1e-9_per_cm_per_sr": 3900, "lines": [{"frequency_cm-1": -12, "symmetry": "B", "area_percent_of_strongest": null, "kinetic_energy_and_motion": "O 37%, Ag 29%, Hg 22%"}, {"frequency_cm-1": 38, "symmetry": "A", "area_percent_of_strongest": null, "kinetic_energy_and_motion": "Ag 72%"}, {"frequency_cm-1": 50, "symmetry": "B", "area_percent_of_strongest": null, "kinetic_energy_and_motion": "Ag 74%"}, {"frequency_cm-1": 50, "symmetry": "A", "area_percent_of_strongest": 40, "kinetic_energy_and_motion": "Ag 78%"}, {"frequency_cm-1": 60, "symmetry": "B", "area_percent_of_strongest": 13, "kinetic_energy_and_motion": "Ag 41%, Hg 23%, O 23%"}, {"frequency_cm-1": 68, "symmetry": "A", "area_percent_of_strongest": 7, "kinetic_energy_and_motion": "Hg 69%, Ag 23%"}, {"frequency_cm-1": 69, "symmetry": "B", "area_percent_of_strongest": 10, "kinetic_energy_and_motion": "Hg 86%"}, {"frequency_cm-1": 78, "symmetry": "B", "area_percent_of_strongest": 1, "kinetic_energy_and_motion": "Hg 38%, Ag 37%, O 22%"}, {"frequency_cm-1": 84, "symmetry": "A", "area_percent_of_strongest": 27, "kinetic_energy_and_motion": "Ag 63%, Hg 36%"}, {"frequency_cm-1": 98, "symmetry": "B", "area_percent_of_strongest": 3, "kinetic_energy_and_motion": "Hg 38%, O 33%, Ag 21%"}, {"frequency_cm-1": 110, "symmetry": "A", "area_percent_of_strongest": 29, "kinetic_energy_and_motion": "O 52%, V 25%, Hg 15%; shifts VO₄ groups"}, {"frequency_cm-1": 118, "symmetry": "B", "area_percent_of_strongest": 11, "kinetic_energy_and_motion": "O 38%, Hg 33%, V 17%"}, {"frequency_cm-1": 127, "symmetry": "A", "area_percent_of_strongest": 27, "kinetic_energy_and_motion": "O 60%, V 30%; shifts VO₄ groups"}, {"frequency_cm-1": 147, "symmetry": "B", "area_percent_of_strongest": 4, "kinetic_energy_and_motion": "O 74%"}, {"frequency_cm-1": 150, "symmetry": "A", "area_percent_of_strongest": 9, "kinetic_energy_and_motion": "O 77%, V 19%; turns VO₄ groups"}, {"frequency_cm-1": 169, "symmetry": "B", "area_percent_of_strongest": 7, "kinetic_energy_and_motion": "O 75%"}, {"frequency_cm-1": 207, "symmetry": "A", "area_percent_of_strongest": 24, "kinetic_energy_and_motion": "O 70%, V 23%"}, {"frequency_cm-1": 210, "symmetry": "B", "area_percent_of_strongest": 10, "kinetic_energy_and_motion": "O 49%, V 27%"}, {"frequency_cm-1": 219, "symmetry": "A", "area_percent_of_strongest": 33, "kinetic_energy_and_motion": "O 78%; turns VO₄ groups"}, {"frequency_cm-1": 232, "symmetry": "B", "area_percent_of_strongest": 12, "kinetic_energy_and_motion": "O 84%"}, {"frequency_cm-1": 270, "symmetry": "A", "area_percent_of_strongest": 31, "kinetic_energy_and_motion": "O 81%, V 19%"}, {"frequency_cm-1": 285, "symmetry": "A", "area_percent_of_strongest": 5, "kinetic_energy_and_motion": "O 91%; bends VO₄ groups"}, {"frequency_cm-1": 290, "symmetry": "B", "area_percent_of_strongest": 24, "kinetic_energy_and_motion": "O 90%; bends VO₄ groups"}, {"frequency_cm-1": 320, "symmetry": "B", "area_percent_of_strongest": 31, "kinetic_energy_and_motion": "O 92%; bends VO₄ groups"}, {"frequency_cm-1": 330, "symmetry": "B", "area_percent_of_strongest": 4, "kinetic_energy_and_motion": "O 83%, V 17%; bends VO₄ groups"}, {"frequency_cm-1": 331, "symmetry": "A", "area_percent_of_strongest": 25, "kinetic_energy_and_motion": "O 95%; bends VO₄ groups"}, {"frequency_cm-1": 357, "symmetry": "A", "area_percent_of_strongest": 25, "kinetic_energy_and_motion": "O 90%; bends VO₄ groups"}, {"frequency_cm-1": 379, "symmetry": "A", "area_percent_of_strongest": 42, "kinetic_energy_and_motion": "O 90%; bends VO₄ groups"}, {"frequency_cm-1": 382, "symmetry": "B", "area_percent_of_strongest": 16, "kinetic_energy_and_motion": "O 86%; bends VO₄ groups"}, {"frequency_cm-1": 411, "symmetry": "A", "area_percent_of_strongest": 61, "kinetic_energy_and_motion": "O 77%, V 23%; bends VO₄ groups"}, {"frequency_cm-1": 447, "symmetry": "B", "area_percent_of_strongest": "<1", "kinetic_energy_and_motion": "O 66%, V 25%"}, {"frequency_cm-1": 680, "symmetry": "A", "area_percent_of_strongest": 43, "kinetic_energy_and_motion": "O 73%, V 27%; stretches V–O antisymmetrically"}, {"frequency_cm-1": 694, "symmetry": "B", "area_percent_of_strongest": 8, "kinetic_energy_and_motion": "O 74%, V 24%; stretches V–O antisymmetrically"}, {"frequency_cm-1": 744, "symmetry": "B", "area_percent_of_strongest": 9, "kinetic_energy_and_motion": "O 73%, V 27%; stretches V–O antisymmetrically"}, {"frequency_cm-1": 756, "symmetry": "A", "area_percent_of_strongest": 2, "kinetic_energy_and_motion": "O 72%, V 27%; stretches V–O antisymmetrically"}, {"frequency_cm-1": 796, "symmetry": "B", "area_percent_of_strongest": 2, "kinetic_energy_and_motion": "O 66%, V 34%; stretches V–O antisymmetrically"}, {"frequency_cm-1": 853, "symmetry": "A", "area_percent_of_strongest": 100, "kinetic_energy_and_motion": "O 82%, V 18%; stretches V–O"}, {"frequency_cm-1": 860, "symmetry": "B", "area_percent_of_strongest": 25, "kinetic_energy_and_motion": "O 91%; stretches V–O"}, {"frequency_cm-1": 862, "symmetry": "A", "area_percent_of_strongest": 70, "kinetic_energy_and_motion": "O 77%, V 23%; stretches V–O"}], "optical_modes_by_where_symmetry_allows_them": {"Raman and infrared": "19A + 20B"}, "mean_electronic_permittivity": 5.05}, "ground_state": {"method": "r²SCAN", "program": "dft", "energy_above_hull_meV_per_atom": 28, "magnetic_order": "none"}, "notes_on_the_results": {"notes": ["Its lines under 50 cm⁻¹ aren't counted among the strongest, in the shares or in the efficiencies. They lie close to the laser's own line, and their areas go nearly as the inverse square of an unsure frequency. As calculated, and in percent of the strongest line above 50 cm⁻¹, those areas are 24 at 38 and 12 at 50 cm⁻¹.", "The line at 862 cm⁻¹ is 70% as strong as the strongest, so the calculation's error could make them change places.", "In the vibration at 853 cm⁻¹, with the largest move of an atom taken as 0.1 Å, the first-order changes of length include 0.00 to +0.13 Å for V–O (1.68 to 1.81 Å long, and changing most at 1.68), −0.06 to −0.01 Å for Hg–O (2.03 to 2.35 Å long, and changing most at 2.35) and −0.06 to 0.00 Å for Ag–O (2.31 to 2.67 Å long, and changing most at 2.31).", "For the three strongest lines above 50 cm⁻¹, the sites with at least 15% of the kinetic energy are: O1 (69%) and V (18%) in the A line at 853 cm⁻¹; O2 (71%) and V (23%) in the A line at 862 cm⁻¹; O3 (39%), O1 (27%) and V (23%) in the A line at 411 cm⁻¹. An element's sites are numbered in the structure's order.", "With a least direct gap of only 2.07 eV in r²SCAN, the Raman strengths are rough, and in our test a gap of 1.2 eV gave ZnO the wrong strongest line. They grow fast as a gap narrows, so any error in the gap shows in them, and a laser of 2.33 eV that is near the real gap, or above it, gives other strengths, by resonance.", "The lowest frequency is too near zero to tell whether the crystal would distort, since for such a vibration a real one under 22 cm⁻¹ can't be told from an imaginary one.", "Polar modes are given at their transverse frequencies, with only the Raman area that is scattered within about 15 cm⁻¹ of those. Their longitudinal and oblique waves scatter at other frequencies, up to 889 cm⁻¹, and are left out of the lines, the total and the shares.", "The remaining notes are on the crystal's structure and ground state.", "The crystal lies 28 meV per atom above another structure of this formula, one from our own calculations in space group P-1."]}, "run_times": {"this_property": ["r²SCAN DFPT Γ-point phonons, permittivity and Born charges with their ground state (14 atoms, 72 k-points, further k-points of its own for the field's response): 45 s on 16 vCPUs (AMD EPYC).", "r²SCAN DFPT Γ-point phonons with their ground state (14 atoms, 288 k-points): 3.1 min on 16 vCPUs (Intel Xeon).", "r²SCAN DFPT Raman tensors and χ⁽²⁾ with their ground state (14 atoms, 100 k-points, further k-points of its own for the field's response): 2.1 min on 16 vCPUs (Intel Xeon).", "Together these used 96 vCPU-minutes."]}}